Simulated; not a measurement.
{"formula": "Ag2HgSnSeS3", "space_group": "Cm", "property": "point defect", "of": {"defect": "S vacancy", "site": ["S", "4b", 0.3644, 0.2616, 0.2384]}, "method": {"name": "HSE06 supercell at one k-point, with the atoms held where r²SCAN+rVV10 left them after a search in PBEsol, and corrected for its size", "program": "VASP 6.6.1, with our DFT code for the band gap and the permittivities, our DFT code for the step to the valence-band top, and pydefect 0.10.1 for the correction", "known_error": "Seven anion vacancies' levels were 0.5 eV from measured ones on average. Any check of this hybrid's levels against measurement, here or in the notes, used r²SCAN's step from the supercell's highest filled level to the valence-band top. None was repeated with the hybrid's own step, which is used here. That step is calculated in our DFT code, and is taken to be the same in VASP."}, "notes": ["Only the nearest neighbours are listed, so longer bonds may be left out.", "The remaining notes are on the crystal's structure and ground state.", "r²SCAN+rVV10 puts Cu's and Ag's filled d levels too high, so such a compound's gap is typically 0.6 to 1.1 eV too narrow, and can close."], "caution": "Some of these results are doubtful; see the notes after them.", "structure": {"cell": {"a": 8.248, "b": 8.095, "c": 7.247, "beta": 124.25}, "sites": [["Ag", "4b", 0, 0.2255, 0], ["Hg", "2a", 0.467, 0, 0.4842], ["Sn", "2a", 0.9743, 0, 0.4834], ["Se", "2a", 0.3469, 0, 0.7519], ["S", "2a", 0.8492, 0, 0.7147], ["S", "4b", 0.3644, 0.2616, 0.2384]], "relaxed_in": "r²SCAN+rVV10", "starting_structure": "a calculated one from the Open Quantum Materials Database"}, "values": {"host_band_gap_eV": 0.8, "stable_charges": [2, 0], "further_charges_may_be_stable": true, "transition_levels": [{"charges": "+2/0", "above_valence_band_eV": 0.25, "below_conduction_band_eV": 0.56}]}, "ground_state": {"method": "r²SCAN+rVV10", "program": "our DFT code", "energy_above_hull_meV_per_atom": 31, "magnetic_order": "none"}, "notes_on_the_results": {"notes": ["Charges from +2 to 0 were calculated, in a supercell of 48 atoms whose images lie 10.9 Å apart. There, at one mean-value k-point, away from Γ, VASP relaxed eight defect structures with PBEsol, and then, with r²SCAN+rVV10, the best at each charge that the defect held. A relaxation stops, often at its first step in the second functional, once it is predicted to gain under 4 meV more in the first or 8 meV in the second, and that gain is counted. One that runs out of steps may have up to 50 meV left. The size correction (after Kumagai and Oba) uses a static permittivity taken as 10.7 to 15.3 by axis. In our DFT code's perturbation theory with r²SCAN a polar vibration is too near zero in frequency to fix the permittivity, and that vibration is taken as real and very soft. That functional gives this crystal a direct gap of only 0.22 eV, so the permittivity is a rough one, from a coarse k-mesh that avoids the points of high symmetry. Of two sites it is on one that may not be the lowest, since their order in PBEsol at a charge of +2 turns on where the size correction is centred. Its other charges were started only there, and on another site its levels may differ.", "VASP then ran HSE06 on three of the defect's structures and on the perfect cell, with the atoms held. Those are the states that were stable in r²SCAN or might become so, and the hybrid hasn't tested any other charge. The valence-band top is the perfect cell's highest level, moved by HSE06's own step from its k-point to the true top, and the gap of 0.8 eV is HSE06's by our DFT code. These values leave out spin–orbit coupling, which hardly changes the ground state's gap. The step from the perfect cell's highest filled level to the valence-band top is 0.21 eV, by two HSE06 runs in our DFT code on r²SCAN+rVV10's structures: the perfect supercell at its one k-point, and the crystal's own cell on a k-mesh. Having only one k-point shifts that level, usually downwards through the exact exchange, and counting the step from it cancels that error.", "As the Fermi level rises through the gap, the defect's charge goes from +2 to 0. (+2/0) lies 0.25 eV above the valence-band top and 0.56 eV below the conduction-band bottom. It takes more than one electron at once (negative U), and there the charge +1 lies 0.43 eV higher. No negative state was found to be stable in the gap.", "Counting from the valence-band top, the study from r²SCAN+rVV10's energies, in the same gap, has (+2/0) at 0.23 eV.", "At a charge of +2, one Sn atom nearby moves 1.1 Å away from the site, and then has 2 S at 2.38 Å and 1 Se at 2.53 Å. At a charge of 0, its nearest Sn (at first 2.43 Å away) moves about 0.65 Å inwards, its 2 nearest Ag (at first 2.50 to 2.53 Å away) move by 0.4 to 0.7 Å outwards, and its nearest Hg (at first 2.58 Å away) moves about 0.65 Å outwards.", "No run was made at a negative charge, since the search stops where PBEsol shows no level of the defect's own for more electrons, so such a state isn't ruled out. That near the valence-band top, and at so high a charge, (+2/0) may not lie in the gap at all, given the error of the correction for the cell's size."]}, "run_times": {"this_property": ["Our DFT code, r²SCAN single point, 2 runs (8 atoms): 11 s (60 k-points) and 26 s (200 k-points) on 4 vCPUs (AMD EPYC).", "Our DFT code, r²SCAN single point with band energies (8 atoms, 128 k-points, bands at 172 k-points): 17 s on 16 vCPUs (AMD EPYC).", "Our DFT code, r²SCAN single point with band energies, 2 runs (8 atoms): 18 s (128 k-points, bands at 5 k-points) and 19 s (100 k-points, bands at 4 k-points) on 4 vCPUs (AMD EPYC).", "Our DFT code, HSE06 single point with band energies, 2 runs (8 atoms, 75 k-points): 76 s (bands at 1 k-point) and 1.7 min (bands at 5 k-points) on 16 vCPUs (AMD EPYC).", "Our DFT code, HSE06 single point (8 atoms, 75 k-points): 73 s on 16 vCPUs (AMD EPYC).", "Our DFT code, r²SCAN DFPT permittivity and Born charges with their ground state (8 atoms, 45 k-points): 98 s on 16 vCPUs (AMD EPYC).", "Our DFT code, r²SCAN DFPT Γ-point phonons with their ground state (8 atoms, 45 k-points): 11 min on 16 vCPUs (AMD EPYC).", "pydefect, finite-size charge corrections, 9 runs: 2 to 3 s each on 4 vCPUs, summing to 19 s.", "Our DFT code, HSE06 single point of the perfect supercell for the step to the valence-band top (48 atoms, 1 k-point): 14 s on 16 vCPUs (Intel Xeon).", "Our DFT code, HSE06 single point with band edges for the step to the valence-band top (8 atoms, 125 k-points): 17 s on 16 vCPUs (Intel Xeon).", "Its runs, timed or not, include those on the perfect crystal, and the semilocal search for the defect's structures."]}}